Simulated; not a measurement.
{"series": "A film of a polar (Pca2₁) fluorite-type crystal (001), 8 cation planes thick, at the polar bulk's lattice, between Ti-ended TiN(111) electrodes, with 1/2 F added for each outermost cation at the top face", "what_changes": "the film", "about": "These values are gathered from the members' own records, and the series may have further members that aren't given here. A pair of members is compared in the methods that have both. The methods disagree on it if two put it in opposite orders, each by more than any stated margin, and it's otherwise too close to tell if one is within that margin. Signs are counted likewise. A percentage is null where the mean size is within the margin. Agreement between methods doesn't show that they're right.", "quantities": [{"quantity": "the electron barrier at the top electrode, with the polarisation pointing towards it, with HSE06's band edges, in eV", "methods_and_checks": ["Each is a shorted, periodic stack at 0 K, relaxed in r²SCAN+rVV10 in VASP from one domain, with interfaces that the learned potential PET-MAD proposed. The other methods are single points on that structure. The electrodes are strained onto the film, by amounts and in cells that can differ between members. An alloy is one ordered arrangement. A stack with an electrode of pure Fe, Co or Ni has collinear spin, and any other has no spin, even if it's magnetic. A barrier is the distance from the Fermi level to the film's band edge, extrapolated to its outermost cations along the straight line of the electrostatic potential at its middle's atoms, whose slope is the field. In a polar (001) fluorite that line is fitted with a tail from each face, which falls to 31% a plane, so its field is the one that the middle would have without the faces' distortions. The values with HSE06's edges are r²SCAN+rVV10's, moved by HSE06's shift of the edge in the film's bulk, so for one bulk their changes are r²SCAN+rVV10's own. These ideal interfaces miss our marks against measured ones, which are rough, oxidised and full of defects. Our 52 barriers with HSE06's edges are a mean of 0.6 eV (28%) off, counting three that we couldn't calculate as wholly wrong, and their changes between electrodes 0.47 eV (94%), with 71% of signs right. In GaN the Fermi level always came out too near the valence band, by up to 1.2 eV. In our own tests, HSE06 in the whole stack differed from its edges alone by a mean of 0.15 eV, and by up to 0.7 (25%). An electrode twice as thick moved two stacks' barriers by up to 0.07 eV (3%), and Quantum ESPRESSO matched VASP's PBEsol barriers to a mean of 0.01 eV (under 1%). Faces of nearly the same energy can have very different barriers, and the search can miss a lower one. Between HfO₂, Hf₀.₅Zr₀.₅O₂ and ZrO₂ on one electrode, beyond the usual shift between those films, 30% of the barriers differed by over 0.25 eV (14% of their mean), and the worst by 2.5 eV, which can reverse the change on switching. So such a difference may come from the face that was found, and not from the film or electrode."], "members": [{"member": "HfO₂", "note": "Its cell has 79 Å², with an electrode strained by up to 1%.", "HSE06's edges on r²SCAN+rVV10's line-up": 1.2}, {"member": "Hf₀.₅Zr₀.₅O₂", "note": "Its cell has 79 Å², with an electrode strained by up to 1%. The film is reconstructed at the face that the polarisation points towards, which can move a barrier by several tenths of an eV. It has doubts on spin.", "HSE06's edges on r²SCAN+rVV10's line-up": 1.21}, {"member": "ZrO₂", "note": "Its cell has 80 Å², with an electrode strained by up to 2%. The film is reconstructed at the face that the polarisation points towards, which can move a barrier by several tenths of an eV. It has doubts on spin, carriers that may spill into the film in r²SCAN+rVV10 and a barrier that electrons in the film probably pin.", "HSE06's edges on r²SCAN+rVV10's line-up": 1.24}]}, {"quantity": "the electron barrier at the top electrode, with the polarisation pointing towards it, in eV", "methods_and_checks": ["Each is a shorted, periodic stack at 0 K, relaxed in r²SCAN+rVV10 in VASP from one domain, with interfaces that the learned potential PET-MAD proposed. The other methods are single points on that structure. The electrodes are strained onto the film, by amounts and in cells that can differ between members. An alloy is one ordered arrangement. A stack with an electrode of pure Fe, Co or Ni has collinear spin, and any other has no spin, even if it's magnetic. A barrier is the distance from the Fermi level to the film's band edge, extrapolated to its outermost cations along the straight line of the electrostatic potential at its middle's atoms, whose slope is the field. In a polar (001) fluorite that line is fitted with a tail from each face, which falls to 31% a plane, so its field is the one that the middle would have without the faces' distortions. These ideal interfaces miss our marks against measured ones, which are rough, oxidised and full of defects. Our 52 barriers with HSE06's edges are a mean of 0.6 eV (28%) off, counting three that we couldn't calculate as wholly wrong, and their changes between electrodes 0.47 eV (94%), with 71% of signs right. In GaN the Fermi level always came out too near the valence band, by up to 1.2 eV. In our own tests, HSE06 in the whole stack differed from its edges alone by a mean of 0.15 eV, and by up to 0.7 (25%). An electrode twice as thick moved two stacks' barriers by up to 0.07 eV (3%), and Quantum ESPRESSO matched VASP's PBEsol barriers to a mean of 0.01 eV (under 1%). Faces of nearly the same energy can have very different barriers, and the search can miss a lower one. Between HfO₂, Hf₀.₅Zr₀.₅O₂ and ZrO₂ on one electrode, beyond the usual shift between those films, 30% of the barriers differed by over 0.25 eV (14% of their mean), and the worst by 2.5 eV, which can reverse the change on switching. So such a difference may come from the face that was found, and not from the film or electrode."], "members": [{"member": "HfO₂", "note": "Its cell has 79 Å², with an electrode strained by up to 1%.", "r²SCAN+rVV10": 0.77, "PBEsol": 0.66, "LDA": 0.63, "RPBE": 0.74, "TASK": 1.08}, {"member": "Hf₀.₅Zr₀.₅O₂", "note": "Its cell has 79 Å², with an electrode strained by up to 1%. The film is reconstructed at the face that the polarisation points towards, which can move a barrier by several tenths of an eV. It has doubts on spin.", "r²SCAN+rVV10": 0.79, "PBEsol": 0.68, "LDA": 0.65, "RPBE": 0.71, "TASK": 0.99}, {"member": "ZrO₂", "note": "Its cell has 80 Å², with an electrode strained by up to 2%. The film is reconstructed at the face that the polarisation points towards, which can move a barrier by several tenths of an eV. It has doubts on spin, carriers that may spill into the film in r²SCAN+rVV10 and a barrier that electrons in the film probably pin.", "r²SCAN+rVV10": 0.83, "PBEsol": 0.71, "LDA": 0.69, "RPBE": 0.74, "TASK": 1.04}], "agreement": {"margin": 0.05, "all methods": {"on_each_member's_sign": {"agree": 3, "disagree": 0}, "on_each_pair's_order": {"agree": 0, "disagree": 0, "too_close_to_tell": 3}}, "PBEsol against r²SCAN+rVV10": {"on_each_member's_sign": {"agree": 3, "disagree": 0}, "on_each_pair's_order": {"agree": 0, "disagree": 0, "too_close_to_tell": 3}, "mean_difference": -0.113, "mean_absolute_difference_as_percent_of_the_mean_size": 14.2, "mean_absolute_difference_in_changes_between_members_as_percent_of_their_mean_size": null}, "LDA against r²SCAN+rVV10": {"on_each_member's_sign": {"agree": 3, "disagree": 0}, "on_each_pair's_order": {"agree": 1, "disagree": 0, "too_close_to_tell": 2}, "mean_difference": -0.14, "mean_absolute_difference_as_percent_of_the_mean_size": 17.6, "mean_absolute_difference_in_changes_between_members_as_percent_of_their_mean_size": null}, "RPBE against r²SCAN+rVV10": {"on_each_member's_sign": {"agree": 3, "disagree": 0}, "on_each_pair's_order": {"agree": 0, "disagree": 0, "too_close_to_tell": 3}, "mean_difference": -0.0667, "mean_absolute_difference_as_percent_of_the_mean_size": 8.4, "mean_absolute_difference_in_changes_between_members_as_percent_of_their_mean_size": null}, "TASK against r²SCAN+rVV10": {"on_each_member's_sign": {"agree": 3, "disagree": 0}, "on_each_pair's_order": {"agree": 0, "disagree": 0, "too_close_to_tell": 3}, "mean_difference": 0.24, "mean_absolute_difference_as_percent_of_the_mean_size": 30.1, "mean_absolute_difference_in_changes_between_members_as_percent_of_their_mean_size": null}}}, {"quantity": "the electron barrier at the top electrode, with the polarisation pointing away from it, with HSE06's band edges, in eV", "methods_and_checks": ["Each is a shorted, periodic stack at 0 K, relaxed in r²SCAN+rVV10 in VASP from one domain, with interfaces that the learned potential PET-MAD proposed. The other methods are single points on that structure. The electrodes are strained onto the film, by amounts and in cells that can differ between members. An alloy is one ordered arrangement. A stack with an electrode of pure Fe, Co or Ni has collinear spin, and any other has no spin, even if it's magnetic. A barrier is the distance from the Fermi level to the film's band edge, extrapolated to its outermost cations along the straight line of the electrostatic potential at its middle's atoms, whose slope is the field. In a polar (001) fluorite that line is fitted with a tail from each face, which falls to 31% a plane, so its field is the one that the middle would have without the faces' distortions. The values with HSE06's edges are r²SCAN+rVV10's, moved by HSE06's shift of the edge in the film's bulk, so for one bulk their changes are r²SCAN+rVV10's own. These ideal interfaces miss our marks against measured ones, which are rough, oxidised and full of defects. Our 52 barriers with HSE06's edges are a mean of 0.6 eV (28%) off, counting three that we couldn't calculate as wholly wrong, and their changes between electrodes 0.47 eV (94%), with 71% of signs right. In GaN the Fermi level always came out too near the valence band, by up to 1.2 eV. In our own tests, HSE06 in the whole stack differed from its edges alone by a mean of 0.15 eV, and by up to 0.7 (25%). An electrode twice as thick moved two stacks' barriers by up to 0.07 eV (3%), and Quantum ESPRESSO matched VASP's PBEsol barriers to a mean of 0.01 eV (under 1%). Faces of nearly the same energy can have very different barriers, and the search can miss a lower one. Between HfO₂, Hf₀.₅Zr₀.₅O₂ and ZrO₂ on one electrode, beyond the usual shift between those films, 30% of the barriers differed by over 0.25 eV (14% of their mean), and the worst by 2.5 eV, which can reverse the change on switching. So such a difference may come from the face that was found, and not from the film or electrode."], "members": [{"member": "HfO₂", "note": "Its cell has 79 Å², with an electrode strained by up to 1%.", "HSE06's edges on r²SCAN+rVV10's line-up": 1.74}, {"member": "Hf₀.₅Zr₀.₅O₂", "note": "Its cell has 79 Å², with an electrode strained by up to 1%. The film is reconstructed at the face that the polarisation points towards, which can move a barrier by several tenths of an eV. It has doubts on spin.", "HSE06's edges on r²SCAN+rVV10's line-up": 1.07}, {"member": "ZrO₂", "note": "Its cell has 80 Å², with an electrode strained by up to 2%. The film is reconstructed at the face that the polarisation points towards, which can move a barrier by several tenths of an eV. It has doubts on spin, carriers that may spill into the film in r²SCAN+rVV10 and a barrier that electrons in the film probably pin.", "HSE06's edges on r²SCAN+rVV10's line-up": 1.16}]}, {"quantity": "the electron barrier at the top electrode, with the polarisation pointing away from it, in eV", "methods_and_checks": ["Each is a shorted, periodic stack at 0 K, relaxed in r²SCAN+rVV10 in VASP from one domain, with interfaces that the learned potential PET-MAD proposed. The other methods are single points on that structure. The electrodes are strained onto the film, by amounts and in cells that can differ between members. An alloy is one ordered arrangement. A stack with an electrode of pure Fe, Co or Ni has collinear spin, and any other has no spin, even if it's magnetic. A barrier is the distance from the Fermi level to the film's band edge, extrapolated to its outermost cations along the straight line of the electrostatic potential at its middle's atoms, whose slope is the field. In a polar (001) fluorite that line is fitted with a tail from each face, which falls to 31% a plane, so its field is the one that the middle would have without the faces' distortions. These ideal interfaces miss our marks against measured ones, which are rough, oxidised and full of defects. Our 52 barriers with HSE06's edges are a mean of 0.6 eV (28%) off, counting three that we couldn't calculate as wholly wrong, and their changes between electrodes 0.47 eV (94%), with 71% of signs right. In GaN the Fermi level always came out too near the valence band, by up to 1.2 eV. In our own tests, HSE06 in the whole stack differed from its edges alone by a mean of 0.15 eV, and by up to 0.7 (25%). An electrode twice as thick moved two stacks' barriers by up to 0.07 eV (3%), and Quantum ESPRESSO matched VASP's PBEsol barriers to a mean of 0.01 eV (under 1%). Faces of nearly the same energy can have very different barriers, and the search can miss a lower one. Between HfO₂, Hf₀.₅Zr₀.₅O₂ and ZrO₂ on one electrode, beyond the usual shift between those films, 30% of the barriers differed by over 0.25 eV (14% of their mean), and the worst by 2.5 eV, which can reverse the change on switching. So such a difference may come from the face that was found, and not from the film or electrode."], "members": [{"member": "HfO₂", "note": "Its cell has 79 Å², with an electrode strained by up to 1%.", "r²SCAN+rVV10": 1.31, "PBEsol": 1.12, "LDA": 1.08, "RPBE": 1.24, "TASK": 1.71}, {"member": "Hf₀.₅Zr₀.₅O₂", "note": "Its cell has 79 Å², with an electrode strained by up to 1%. The film is reconstructed at the face that the polarisation points towards, which can move a barrier by several tenths of an eV. It has doubts on spin.", "r²SCAN+rVV10": 0.65, "PBEsol": 0.56, "LDA": 0.55, "RPBE": 0.59, "TASK": 0.82}, {"member": "ZrO₂", "note": "Its cell has 80 Å², with an electrode strained by up to 2%. The film is reconstructed at the face that the polarisation points towards, which can move a barrier by several tenths of an eV. It has doubts on spin, carriers that may spill into the film in r²SCAN+rVV10 and a barrier that electrons in the film probably pin.", "r²SCAN+rVV10": 0.75, "PBEsol": 0.63, "LDA": 0.61, "RPBE": 0.65, "TASK": 0.92}], "agreement": {"margin": 0.05, "all methods": {"on_each_member's_sign": {"agree": 3, "disagree": 0}, "on_each_pair's_order": {"agree": 3, "disagree": 0}}, "PBEsol against r²SCAN+rVV10": {"on_each_member's_sign": {"agree": 3, "disagree": 0}, "on_each_pair's_order": {"agree": 3, "disagree": 0}, "mean_difference": -0.133, "mean_absolute_difference_as_percent_of_the_mean_size": 14.8, "mean_absolute_difference_in_changes_between_members_as_percent_of_their_mean_size": 15.2}, "LDA against r²SCAN+rVV10": {"on_each_member's_sign": {"agree": 3, "disagree": 0}, "on_each_pair's_order": {"agree": 3, "disagree": 0}, "mean_difference": -0.157, "mean_absolute_difference_as_percent_of_the_mean_size": 17.3, "mean_absolute_difference_in_changes_between_members_as_percent_of_their_mean_size": 19.7}, "RPBE against r²SCAN+rVV10": {"on_each_member's_sign": {"agree": 3, "disagree": 0}, "on_each_pair's_order": {"agree": 3, "disagree": 0}, "mean_difference": -0.0767, "mean_absolute_difference_as_percent_of_the_mean_size": 8.5, "mean_absolute_difference_in_changes_between_members_as_percent_of_their_mean_size": 6.1}, "TASK against r²SCAN+rVV10": {"on_each_member's_sign": {"agree": 3, "disagree": 0}, "on_each_pair's_order": {"agree": 3, "disagree": 0}, "mean_difference": 0.247, "mean_absolute_difference_as_percent_of_the_mean_size": 27.3, "mean_absolute_difference_in_changes_between_members_as_percent_of_their_mean_size": 34.8}}}, {"quantity": "the upward polarisation in the film's middle, as a share of the bulk's at the same strain, after relaxing from the upward state", "methods_and_checks": ["Each is a shorted, periodic stack at 0 K, relaxed in r²SCAN+rVV10 in VASP from one domain, with interfaces that the learned potential PET-MAD proposed. The other methods are single points on that structure. The electrodes are strained onto the film, by amounts and in cells that can differ between members. An alloy is one ordered arrangement. A stack with an electrode of pure Fe, Co or Ni has collinear spin, and any other has no spin, even if it's magnetic. The barriers' changes on switching also miss our mark. Eight are a mean of 0.7 eV (130%) from measured ones, which is worse than guessing no change. SrRuO₃'s screening length on BaTiO₃ is 2.1 and 3.4 times two measured ones. An electrode twice as thick moved two stacks' changes by 0.05 eV (14 and 10%). Faces of nearly the same energy can have very different barriers, and the search can miss a lower one. Between HfO₂, Hf₀.₅Zr₀.₅O₂ and ZrO₂ on one electrode, beyond the usual shift between those films, 30% of the barriers differed by over 0.25 eV (14% of their mean), and the worst by 2.5 eV, which can reverse the change on switching. So such a difference may come from the face that was found, and not from the film or electrode."], "members": [{"member": "HfO₂", "note": "Its cell has 79 Å², with an electrode strained by up to 1%.", "r²SCAN+rVV10": 0.94}, {"member": "Hf₀.₅Zr₀.₅O₂", "note": "Its cell has 79 Å², with an electrode strained by up to 1%. The film is reconstructed at the face that the polarisation points towards, which can move a barrier by several tenths of an eV. It has doubts on spin.", "r²SCAN+rVV10": 0.97}, {"member": "ZrO₂", "note": "Its cell has 80 Å², with an electrode strained by up to 2%. The film is reconstructed at the face that the polarisation points towards, which can move a barrier by several tenths of an eV. It has doubts on spin, carriers that may spill into the film in r²SCAN+rVV10 and a barrier that electrons in the film probably pin.", "r²SCAN+rVV10": 0.97}]}, {"quantity": "the downward polarisation in the film's middle, as a share of the bulk's at the same strain, after relaxing from the downward state", "methods_and_checks": ["Each is a shorted, periodic stack at 0 K, relaxed in r²SCAN+rVV10 in VASP from one domain, with interfaces that the learned potential PET-MAD proposed. The other methods are single points on that structure. The electrodes are strained onto the film, by amounts and in cells that can differ between members. An alloy is one ordered arrangement. A stack with an electrode of pure Fe, Co or Ni has collinear spin, and any other has no spin, even if it's magnetic. The barriers' changes on switching also miss our mark. Eight are a mean of 0.7 eV (130%) from measured ones, which is worse than guessing no change. SrRuO₃'s screening length on BaTiO₃ is 2.1 and 3.4 times two measured ones. An electrode twice as thick moved two stacks' changes by 0.05 eV (14 and 10%). Faces of nearly the same energy can have very different barriers, and the search can miss a lower one. Between HfO₂, Hf₀.₅Zr₀.₅O₂ and ZrO₂ on one electrode, beyond the usual shift between those films, 30% of the barriers differed by over 0.25 eV (14% of their mean), and the worst by 2.5 eV, which can reverse the change on switching. So such a difference may come from the face that was found, and not from the film or electrode."], "members": [{"member": "HfO₂", "note": "Its cell has 79 Å², with an electrode strained by up to 1%.", "r²SCAN+rVV10": 0.99}, {"member": "Hf₀.₅Zr₀.₅O₂", "note": "Its cell has 79 Å², with an electrode strained by up to 1%. The film is reconstructed at the face that the polarisation points towards, which can move a barrier by several tenths of an eV. It has doubts on spin.", "r²SCAN+rVV10": 0.97}, {"member": "ZrO₂", "note": "Its cell has 80 Å², with an electrode strained by up to 2%. The film is reconstructed at the face that the polarisation points towards, which can move a barrier by several tenths of an eV. It has doubts on spin, carriers that may spill into the film in r²SCAN+rVV10 and a barrier that electrons in the film probably pin.", "r²SCAN+rVV10": 0.88}]}, {"quantity": "the top electrode's electron barrier with the polarisation pointing away from it, less that with it pointing towards it, in eV", "methods_and_checks": ["Each is a shorted, periodic stack at 0 K, relaxed in r²SCAN+rVV10 in VASP from one domain, with interfaces that the learned potential PET-MAD proposed. The other methods are single points on that structure. The electrodes are strained onto the film, by amounts and in cells that can differ between members. An alloy is one ordered arrangement. A stack with an electrode of pure Fe, Co or Ni has collinear spin, and any other has no spin, even if it's magnetic. A barrier is the distance from the Fermi level to the film's band edge, extrapolated to its outermost cations along the straight line of the electrostatic potential at its middle's atoms, whose slope is the field. In a polar (001) fluorite that line is fitted with a tail from each face, which falls to 31% a plane, so its field is the one that the middle would have without the faces' distortions. A cubic electrode on a perovskite starts from one registry in both polarities, and otherwise each polarity has its own lowest interfaces. A change in their bonding can outweigh the imperfect screening, and reverse the sign. The barriers' changes on switching also miss our mark. Eight are a mean of 0.7 eV (130%) from measured ones, which is worse than guessing no change. SrRuO₃'s screening length on BaTiO₃ is 2.1 and 3.4 times two measured ones. An electrode twice as thick moved two stacks' changes by 0.05 eV (14 and 10%). Faces of nearly the same energy can have very different barriers, and the search can miss a lower one. Between HfO₂, Hf₀.₅Zr₀.₅O₂ and ZrO₂ on one electrode, beyond the usual shift between those films, 30% of the barriers differed by over 0.25 eV (14% of their mean), and the worst by 2.5 eV, which can reverse the change on switching. So such a difference may come from the face that was found, and not from the film or electrode."], "members": [{"member": "HfO₂", "note": "Its cell has 79 Å², with an electrode strained by up to 1%.", "r²SCAN+rVV10": 0.54, "PBEsol": 0.46, "LDA": 0.45, "RPBE": 0.5, "TASK": 0.62}, {"member": "Hf₀.₅Zr₀.₅O₂", "note": "Its cell has 79 Å², with an electrode strained by up to 1%. The film is reconstructed at the face that the polarisation points towards, which can move a barrier by several tenths of an eV. It has doubts on spin.", "r²SCAN+rVV10": -0.14, "PBEsol": -0.12, "LDA": -0.1, "RPBE": -0.12, "TASK": -0.18}, {"member": "ZrO₂", "note": "Its cell has 80 Å², with an electrode strained by up to 2%. The film is reconstructed at the face that the polarisation points towards, which can move a barrier by several tenths of an eV. It has doubts on spin, carriers that may spill into the film in r²SCAN+rVV10 and a barrier that electrons in the film probably pin.", "r²SCAN+rVV10": -0.08, "PBEsol": -0.08, "LDA": -0.08, "RPBE": -0.09, "TASK": -0.12}], "agreement": {"margin": 0.05, "all methods": {"on_each_member's_sign": {"agree": 3, "disagree": 0}, "on_each_pair's_order": {"agree": 2, "disagree": 0, "too_close_to_tell": 1}}, "PBEsol against r²SCAN+rVV10": {"on_each_member's_sign": {"agree": 3, "disagree": 0}, "on_each_pair's_order": {"agree": 2, "disagree": 0, "too_close_to_tell": 1}, "mean_difference": -0.02, "mean_absolute_difference_as_percent_of_the_mean_size": 13.2, "mean_absolute_difference_in_changes_between_members_as_percent_of_their_mean_size": 14.7}, "LDA against r²SCAN+rVV10": {"on_each_member's_sign": {"agree": 3, "disagree": 0}, "on_each_pair's_order": {"agree": 2, "disagree": 0, "too_close_to_tell": 1}, "mean_difference": -0.0167, "mean_absolute_difference_as_percent_of_the_mean_size": 17.1, "mean_absolute_difference_in_changes_between_members_as_percent_of_their_mean_size": 19.1}, "RPBE against r²SCAN+rVV10": {"on_each_member's_sign": {"agree": 3, "disagree": 0}, "on_each_pair's_order": {"agree": 2, "disagree": 0, "too_close_to_tell": 1}, "mean_difference": -0.01, "mean_absolute_difference_as_percent_of_the_mean_size": 9.2, "mean_absolute_difference_in_changes_between_members_as_percent_of_their_mean_size": 8.8}, "TASK against r²SCAN+rVV10": {"on_each_member's_sign": {"agree": 3, "disagree": 0}, "on_each_pair's_order": {"agree": 3, "disagree": 0}, "mean_difference": 0.0, "mean_absolute_difference_as_percent_of_the_mean_size": 21.1, "mean_absolute_difference_in_changes_between_members_as_percent_of_their_mean_size": 17.6}}}, {"quantity": "the top electrode's effective screening length, in Å", "methods_and_checks": ["Each is a shorted, periodic stack at 0 K, relaxed in r²SCAN+rVV10 in VASP from one domain, with interfaces that the learned potential PET-MAD proposed. The other methods are single points on that structure. The electrodes are strained onto the film, by amounts and in cells that can differ between members. An alloy is one ordered arrangement. A stack with an electrode of pure Fe, Co or Ni has collinear spin, and any other has no spin, even if it's magnetic. A barrier is the distance from the Fermi level to the film's band edge, extrapolated to its outermost cations along the straight line of the electrostatic potential at its middle's atoms, whose slope is the field. In a polar (001) fluorite that line is fitted with a tail from each face, which falls to 31% a plane, so its field is the one that the middle would have without the faces' distortions. The effective screening length is ε₀ times the barrier's change on switching, over the displacement field's. A cubic electrode on a perovskite starts from one registry in both polarities, and otherwise each polarity has its own lowest interfaces. A change in their bonding can outweigh the imperfect screening, and reverse the sign. The barriers' changes on switching also miss our mark. Eight are a mean of 0.7 eV (130%) from measured ones, which is worse than guessing no change. SrRuO₃'s screening length on BaTiO₃ is 2.1 and 3.4 times two measured ones. An electrode twice as thick moved two stacks' changes by 0.05 eV (14 and 10%). Faces of nearly the same energy can have very different barriers, and the search can miss a lower one. Between HfO₂, Hf₀.₅Zr₀.₅O₂ and ZrO₂ on one electrode, beyond the usual shift between those films, 30% of the barriers differed by over 0.25 eV (14% of their mean), and the worst by 2.5 eV, which can reverse the change on switching. So such a difference may come from the face that was found, and not from the film or electrode."], "members": [{"member": "HfO₂", "note": "Its cell has 79 Å², with an electrode strained by up to 1%.", "r²SCAN+rVV10": 0.045}, {"member": "Hf₀.₅Zr₀.₅O₂", "note": "Its cell has 79 Å², with an electrode strained by up to 1%. The film is reconstructed at the face that the polarisation points towards, which can move a barrier by several tenths of an eV. It has doubts on spin.", "r²SCAN+rVV10": -0.012}, {"member": "ZrO₂", "note": "Its cell has 80 Å², with an electrode strained by up to 2%. The film is reconstructed at the face that the polarisation points towards, which can move a barrier by several tenths of an eV. It has doubts on spin, carriers that may spill into the film in r²SCAN+rVV10 and a barrier that electrons in the film probably pin.", "r²SCAN+rVV10": -0.007}]}, {"quantity": "the built-in voltage, as the top's electron barrier less the bottom's at no displacement field, in V", "methods_and_checks": ["Each is a shorted, periodic stack at 0 K, relaxed in r²SCAN+rVV10 in VASP from one domain, with interfaces that the learned potential PET-MAD proposed. The other methods are single points on that structure. The electrodes are strained onto the film, by amounts and in cells that can differ between members. An alloy is one ordered arrangement. A stack with an electrode of pure Fe, Co or Ni has collinear spin, and any other has no spin, even if it's magnetic. A barrier is the distance from the Fermi level to the film's band edge, extrapolated to its outermost cations along the straight line of the electrostatic potential at its middle's atoms, whose slope is the field. In a polar (001) fluorite that line is fitted with a tail from each face, which falls to 31% a plane, so its field is the one that the middle would have without the faces' distortions. The four built-in voltages that we checked against measurements were a mean of 1.3 V (about 190%) off, and two had the wrong sign. Faces of nearly the same energy can have very different barriers, and the search can miss a lower one. Between HfO₂, Hf₀.₅Zr₀.₅O₂ and ZrO₂ on one electrode, beyond the usual shift between those films, 30% of the barriers differed by over 0.25 eV (14% of their mean), and the worst by 2.5 eV, which can reverse the change on switching. So such a difference may come from the face that was found, and not from the film or electrode."], "members": [{"member": "HfO₂", "note": "Its cell has 79 Å², with an electrode strained by up to 1%.", "r²SCAN+rVV10": -0.13, "PBEsol": -0.1, "LDA": -0.09, "RPBE": -0.1, "TASK": -0.15}, {"member": "Hf₀.₅Zr₀.₅O₂", "note": "Its cell has 79 Å², with an electrode strained by up to 1%. The film is reconstructed at the face that the polarisation points towards, which can move a barrier by several tenths of an eV. It has doubts on spin.", "r²SCAN+rVV10": 0.06, "PBEsol": 0.09, "LDA": 0.08, "RPBE": 0.08, "TASK": 0.09}, {"member": "ZrO₂", "note": "Its cell has 80 Å², with an electrode strained by up to 2%. The film is reconstructed at the face that the polarisation points towards, which can move a barrier by several tenths of an eV. It has doubts on spin, carriers that may spill into the film in r²SCAN+rVV10 and a barrier that electrons in the film probably pin.", "r²SCAN+rVV10": 0.25, "PBEsol": 0.19, "LDA": 0.18, "RPBE": 0.23, "TASK": 0.4}], "agreement": {"margin": 0.05, "all methods": {"on_each_member's_sign": {"agree": 3, "disagree": 0}, "on_each_pair's_order": {"agree": 3, "disagree": 0}}, "PBEsol against r²SCAN+rVV10": {"on_each_member's_sign": {"agree": 3, "disagree": 0}, "on_each_pair's_order": {"agree": 3, "disagree": 0}, "mean_difference": 0.0, "mean_absolute_difference_as_percent_of_the_mean_size": 27.3, "mean_absolute_difference_in_changes_between_members_as_percent_of_their_mean_size": 23.7}, "LDA against r²SCAN+rVV10": {"on_each_member's_sign": {"agree": 3, "disagree": 0}, "on_each_pair's_order": {"agree": 3, "disagree": 0}, "mean_difference": -0.00333, "mean_absolute_difference_as_percent_of_the_mean_size": 29.5, "mean_absolute_difference_in_changes_between_members_as_percent_of_their_mean_size": 28.9}, "RPBE against r²SCAN+rVV10": {"on_each_member's_sign": {"agree": 3, "disagree": 0}, "on_each_pair's_order": {"agree": 3, "disagree": 0}, "mean_difference": 0.01, "mean_absolute_difference_as_percent_of_the_mean_size": 15.9, "mean_absolute_difference_in_changes_between_members_as_percent_of_their_mean_size": 13.2}, "TASK against r²SCAN+rVV10": {"on_each_member's_sign": {"agree": 3, "disagree": 0}, "on_each_pair's_order": {"agree": 3, "disagree": 0}, "mean_difference": 0.0533, "mean_absolute_difference_as_percent_of_the_mean_size": 45.5, "mean_absolute_difference_in_changes_between_members_as_percent_of_their_mean_size": 44.7}}}, {"quantity": "the energy polarised upwards less downwards, in J/m²", "methods_and_checks": ["Each is a shorted, periodic stack at 0 K, relaxed in r²SCAN+rVV10 in VASP from one domain, with interfaces that the learned potential PET-MAD proposed. The other methods are single points on that structure. The electrodes are strained onto the film, by amounts and in cells that can differ between members. An alloy is one ordered arrangement. A stack with an electrode of pure Fe, Co or Ni has collinear spin, and any other has no spin, even if it's magnetic. These energies have no measured values to be checked against. Faces of nearly the same energy can have very different barriers, and the search can miss a lower one. Between HfO₂, Hf₀.₅Zr₀.₅O₂ and ZrO₂ on one electrode, beyond the usual shift between those films, 30% of the barriers differed by over 0.25 eV (14% of their mean), and the worst by 2.5 eV, which can reverse the change on switching. So such a difference may come from the face that was found, and not from the film or electrode."], "members": [{"member": "HfO₂", "note": "Its cell has 79 Å², with an electrode strained by up to 1%.", "r²SCAN+rVV10": -0.19, "PBEsol": -0.2, "LDA": -0.23, "RPBE": -0.19}, {"member": "Hf₀.₅Zr₀.₅O₂", "note": "Its cell has 79 Å², with an electrode strained by up to 1%. The film is reconstructed at the face that the polarisation points towards, which can move a barrier by several tenths of an eV. It has doubts on spin.", "r²SCAN+rVV10": -0.14, "PBEsol": -0.11, "LDA": -0.08, "RPBE": -0.16}, {"member": "ZrO₂", "note": "Its cell has 80 Å², with an electrode strained by up to 2%. The film is reconstructed at the face that the polarisation points towards, which can move a barrier by several tenths of an eV. It has doubts on spin, carriers that may spill into the film in r²SCAN+rVV10 and a barrier that electrons in the film probably pin.", "r²SCAN+rVV10": -0.15, "PBEsol": -0.1, "LDA": -0.02, "RPBE": -0.22}], "agreement": {"margin": 0.03, "all methods": {"on_each_member's_sign": {"agree": 2, "disagree": 0, "too_close_to_tell": 1}, "on_each_pair's_order": {"agree": 0, "disagree": 1, "too_close_to_tell": 2}}, "PBEsol against r²SCAN+rVV10": {"on_each_member's_sign": {"agree": 3, "disagree": 0}, "on_each_pair's_order": {"agree": 2, "disagree": 0, "too_close_to_tell": 1}, "mean_difference": 0.0233, "mean_absolute_difference_as_percent_of_the_mean_size": 18.8, "mean_absolute_difference_in_changes_between_members_as_percent_of_their_mean_size": 120.0}, "LDA against r²SCAN+rVV10": {"on_each_member's_sign": {"agree": 2, "disagree": 0, "too_close_to_tell": 1}, "on_each_pair's_order": {"agree": 2, "disagree": 0, "too_close_to_tell": 1}, "mean_difference": 0.05, "mean_absolute_difference_as_percent_of_the_mean_size": 47.9, "mean_absolute_difference_in_changes_between_members_as_percent_of_their_mean_size": 340.0}, "RPBE against r²SCAN+rVV10": {"on_each_member's_sign": {"agree": 3, "disagree": 0}, "on_each_pair's_order": {"agree": 0, "disagree": 0, "too_close_to_tell": 3}, "mean_difference": -0.03, "mean_absolute_difference_as_percent_of_the_mean_size": 18.8, "mean_absolute_difference_in_changes_between_members_as_percent_of_their_mean_size": 140.0}}}, {"quantity": "the energy of the change, with the film polarised upwards, in eV for each atom or OH added, removed or replaced, against the gases' molecules", "methods_and_checks": ["Each is a shorted, periodic stack at 0 K, relaxed in r²SCAN+rVV10 in VASP from one domain, with interfaces that the learned potential PET-MAD proposed. The other methods are single points on that structure. The electrodes are strained onto the film, by amounts and in cells that can differ between members. An alloy is one ordered arrangement. A stack with an electrode of pure Fe, Co or Ni has collinear spin, and any other has no spin, even if it's magnetic. These energies have no measured values to be checked against. Faces of nearly the same energy can have very different barriers, and the search can miss a lower one. Between HfO₂, Hf₀.₅Zr₀.₅O₂ and ZrO₂ on one electrode, beyond the usual shift between those films, 30% of the barriers differed by over 0.25 eV (14% of their mean), and the worst by 2.5 eV, which can reverse the change on switching. So such a difference may come from the face that was found, and not from the film or electrode."], "members": [{"member": "HfO₂", "note": "Its cell has 79 Å², with an electrode strained by up to 1%.", "r²SCAN+rVV10": -5.15, "PBEsol": -4.69, "LDA": -5.15, "RPBE": -4.23}, {"member": "Hf₀.₅Zr₀.₅O₂", "note": "Its cell has 79 Å², with an electrode strained by up to 1%. The film is reconstructed at the face that the polarisation points towards, which can move a barrier by several tenths of an eV. It has doubts on spin.", "r²SCAN+rVV10": -5.07, "PBEsol": -4.57, "LDA": -4.96, "RPBE": -4.21}, {"member": "ZrO₂", "note": "Its cell has 80 Å², with an electrode strained by up to 2%. The film is reconstructed at the face that the polarisation points towards, which can move a barrier by several tenths of an eV. It has doubts on spin, carriers that may spill into the film in r²SCAN+rVV10 and a barrier that electrons in the film probably pin.", "r²SCAN+rVV10": -5.07, "PBEsol": -4.55, "LDA": -4.87, "RPBE": -4.3}], "agreement": {"margin": 0.05, "all methods": {"on_each_member's_sign": {"agree": 3, "disagree": 0}, "on_each_pair's_order": {"agree": 0, "disagree": 2, "too_close_to_tell": 1}}, "PBEsol against r²SCAN+rVV10": {"on_each_member's_sign": {"agree": 3, "disagree": 0}, "on_each_pair's_order": {"agree": 2, "disagree": 0, "too_close_to_tell": 1}, "mean_difference": 0.493, "mean_absolute_difference_as_percent_of_the_mean_size": 9.7, "mean_absolute_difference_in_changes_between_members_as_percent_of_their_mean_size": 75.0}, "LDA against r²SCAN+rVV10": {"on_each_member's_sign": {"agree": 3, "disagree": 0}, "on_each_pair's_order": {"agree": 2, "disagree": 0, "too_close_to_tell": 1}, "mean_difference": 0.103, "mean_absolute_difference_as_percent_of_the_mean_size": 2.0, "mean_absolute_difference_in_changes_between_members_as_percent_of_their_mean_size": 250.0}, "RPBE against r²SCAN+rVV10": {"on_each_member's_sign": {"agree": 3, "disagree": 0}, "on_each_pair's_order": {"agree": 0, "disagree": 1, "too_close_to_tell": 2}, "mean_difference": 0.85, "mean_absolute_difference_as_percent_of_the_mean_size": 16.7, "mean_absolute_difference_in_changes_between_members_as_percent_of_their_mean_size": 187.5}}}, {"quantity": "the energy of the change, with the film polarised downwards, in eV for each atom or OH added, removed or replaced, against the gases' molecules", "methods_and_checks": ["Each is a shorted, periodic stack at 0 K, relaxed in r²SCAN+rVV10 in VASP from one domain, with interfaces that the learned potential PET-MAD proposed. The other methods are single points on that structure. The electrodes are strained onto the film, by amounts and in cells that can differ between members. An alloy is one ordered arrangement. A stack with an electrode of pure Fe, Co or Ni has collinear spin, and any other has no spin, even if it's magnetic. These energies have no measured values to be checked against. Faces of nearly the same energy can have very different barriers, and the search can miss a lower one. Between HfO₂, Hf₀.₅Zr₀.₅O₂ and ZrO₂ on one electrode, beyond the usual shift between those films, 30% of the barriers differed by over 0.25 eV (14% of their mean), and the worst by 2.5 eV, which can reverse the change on switching. So such a difference may come from the face that was found, and not from the film or electrode."], "members": [{"member": "HfO₂", "note": "Its cell has 79 Å², with an electrode strained by up to 1%.", "r²SCAN+rVV10": -4.84, "PBEsol": -4.36, "LDA": -4.78, "RPBE": -3.92}, {"member": "Hf₀.₅Zr₀.₅O₂", "note": "Its cell has 79 Å², with an electrode strained by up to 1%. The film is reconstructed at the face that the polarisation points towards, which can move a barrier by several tenths of an eV. It has doubts on spin.", "r²SCAN+rVV10": -4.84, "PBEsol": -4.39, "LDA": -4.83, "RPBE": -3.96}, {"member": "ZrO₂", "note": "Its cell has 80 Å², with an electrode strained by up to 2%. The film is reconstructed at the face that the polarisation points towards, which can move a barrier by several tenths of an eV. It has doubts on spin, carriers that may spill into the film in r²SCAN+rVV10 and a barrier that electrons in the film probably pin.", "r²SCAN+rVV10": -4.82, "PBEsol": -4.39, "LDA": -4.83, "RPBE": -3.93}], "agreement": {"margin": 0.05, "all methods": {"on_each_member's_sign": {"agree": 3, "disagree": 0}, "on_each_pair's_order": {"agree": 0, "disagree": 0, "too_close_to_tell": 3}}, "PBEsol against r²SCAN+rVV10": {"on_each_member's_sign": {"agree": 3, "disagree": 0}, "on_each_pair's_order": {"agree": 0, "disagree": 0, "too_close_to_tell": 3}, "mean_difference": 0.453, "mean_absolute_difference_as_percent_of_the_mean_size": 9.4, "mean_absolute_difference_in_changes_between_members_as_percent_of_their_mean_size": null}, "LDA against r²SCAN+rVV10": {"on_each_member's_sign": {"agree": 3, "disagree": 0}, "on_each_pair's_order": {"agree": 0, "disagree": 0, "too_close_to_tell": 3}, "mean_difference": 0.02, "mean_absolute_difference_as_percent_of_the_mean_size": 0.6, "mean_absolute_difference_in_changes_between_members_as_percent_of_their_mean_size": null}, "RPBE against r²SCAN+rVV10": {"on_each_member's_sign": {"agree": 3, "disagree": 0}, "on_each_pair's_order": {"agree": 0, "disagree": 0, "too_close_to_tell": 3}, "mean_difference": 0.897, "mean_absolute_difference_as_percent_of_the_mean_size": 18.6, "mean_absolute_difference_in_changes_between_members_as_percent_of_their_mean_size": null}}}]}